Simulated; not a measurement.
{"formula": "HfZrO4", "space_group": "I4_1/a", "property": "spin–orbit splittings at the band edges", "method": {"name": "r²SCAN with spin–orbit coupling", "program": "dft", "known_error": "In our tests on 11 semiconductors with no atom heavier than tellurium, r²SCAN's split-off energies were typically 5% under the measured ones (in Carrier and Wei, arXiv:cond-mat/0403409), while its gaps are usually too narrow, and its spin splittings have had only one test against measurement (Sakano et al., arXiv:1205.3005)."}, "notes": ["The bands, and so the gap, were made self-consistent with spin–orbit coupling, with no atom moved.", "The crystal has an inversion, which with time reversal keeps every level twofold, so no band's spins are split.", "Coordinates of k are in the reciprocal axes of the conventional cell.", "The remaining notes are on the crystal's structure and ground state.", "The gap in r²SCAN is typically 20 to 30% too narrow, by our tests."], "values": {"r²SCAN_gap_without_the_coupling_eV": 4.87, "r²SCAN_gap_with_the_coupling_eV": 4.87, "valence_top_at": "near k = (0.44, 0.01, 0)", "conduction_bottom_at": "Γ", "valence_spin_splitting_meV": 0, "valence_spin_splitting_coefficient_α_eV_Å": 0, "conduction_spin_splitting_meV": 0, "conduction_spin_splitting_coefficient_α_eV_Å": 0}, "structure": {"origin_choice": 2, "cell": {"a": 5.076, "c": 10.43}, "sites": [["Hf", "4a", 0, 0.25, 0.125], ["Zr", "4b", 0, 0.25, 0.625], ["O", "16f", 0.2486, -0.0012, 0.7768]], "relaxed_in": "r²SCAN", "starting_structure": "a calculated one from the Materials Project"}, "ground_state": {"method": "r²SCAN", "program": "dft", "energy_above_hull_meV_per_atom": 38, "magnetic_order": "none"}, "notes_on_the_results": {"notes": ["Without the coupling, neither edge is a threefold level that lies clear of the other bands, so no split-off energy is given."]}, "run_times": {"this_property": ["r²SCAN+SOC single point with band energies (12 atoms, 75 k-points, with a search for the band edges over many further k-points): 13 s on 16 vCPUs (AMD EPYC)."]}}